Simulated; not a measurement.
{"series": "Ni adatoms at steps of Mg", "what_changes": "the step", "about": "These values are gathered from the members' own records, and the series may have further members that aren't given here. A pair of members is compared in the methods that have both. The methods disagree on it if two put it in opposite orders, each by more than any stated margin, and it's otherwise too close to tell if one is within that margin. Signs are counted likewise. A percentage is null where the mean size is within the margin. Agreement between methods doesn't show that they're right.", "quantities": [{"quantity": "energy at the step's foot, from the terrace, in eV", "methods_and_checks": ["Plane-wave PAW in the DFT code. Sites and paths were searched on a learned potential that was corrected to each member's first method, and were converged in every semilocal one, while any hybrid's values are single points. The steps lie only four to six rows apart, and wider terraces weren't tried. That, the slab's thinness and its k-mesh can each move a small value by a large part of itself. It is negative where the step's foot binds the adatom more strongly than the terrace does. It wasn't checked against measurements."], "members": [{"member": "a B step (with a triangular microfacet) of Mg(0001)", "note": "Its own record lists a doubt, and the adatom is only metastable on the surface.", "r²SCAN+rVV10": -0.966, "PBEsol": -0.958, "RPBE": -0.797}, {"member": "an A step (with a square microfacet) of Mg(0001)", "note": "Its own record lists a doubt, and the adatom is only metastable on the surface.", "r²SCAN+rVV10": -1.016, "PBEsol": -1.019, "RPBE": -0.844}], "agreement": {"margin": 0.02, "all methods": {"on_each_member's_sign": {"agree": 2, "disagree": 0}, "on_each_pair's_order": {"agree": 1, "disagree": 0}}, "PBEsol against r²SCAN+rVV10": {"on_each_member's_sign": {"agree": 2, "disagree": 0}, "on_each_pair's_order": {"agree": 1, "disagree": 0}, "mean_difference": 0.0025, "mean_absolute_difference_as_percent_of_the_mean_size": 0.6, "mean_absolute_difference_in_changes_between_members_as_percent_of_their_mean_size": 22.0}, "RPBE against r²SCAN+rVV10": {"on_each_member's_sign": {"agree": 2, "disagree": 0}, "on_each_pair's_order": {"agree": 1, "disagree": 0}, "mean_difference": 0.17, "mean_absolute_difference_as_percent_of_the_mean_size": 17.2, "mean_absolute_difference_in_changes_between_members_as_percent_of_their_mean_size": 6.0}}}, {"quantity": "adsorption energy at the step's foot, in eV", "methods_and_checks": ["Plane-wave PAW in the DFT code. Sites and paths were searched on a learned potential that was corrected to each member's first method, and were converged in every semilocal one, while any hybrid's values are single points. The steps lie only four to six rows apart, and wider terraces weren't tried. That, the slab's thinness and its k-mesh can each move a small value by a large part of itself. An adsorption energy is from the clean slab and the free atom, and is negative where the atom binds. Against 26 measured adsorption energies of metal atoms, nearly all on metals, r²SCAN+rVV10's median error is 26% (0.53 eV; always guessing the measured median gives 15%), and it binds too strongly in 21. That misses our mark of 10%."], "members": [{"member": "a B step (with a triangular microfacet) of Mg(0001)", "note": "Its own record lists a doubt, and the adatom is only metastable on the surface.", "r²SCAN+rVV10": -3.744, "PBEsol": -4.571, "RPBE": -3.529}, {"member": "an A step (with a square microfacet) of Mg(0001)", "note": "Its own record lists a doubt, and the adatom is only metastable on the surface.", "r²SCAN+rVV10": -3.858, "PBEsol": -4.678, "RPBE": -3.624}], "agreement": {"margin": 0.02, "all methods": {"on_each_member's_sign": {"agree": 2, "disagree": 0}, "on_each_pair's_order": {"agree": 1, "disagree": 0}}, "PBEsol against r²SCAN+rVV10": {"on_each_member's_sign": {"agree": 2, "disagree": 0}, "on_each_pair's_order": {"agree": 1, "disagree": 0}, "mean_difference": -0.823, "mean_absolute_difference_as_percent_of_the_mean_size": 21.7, "mean_absolute_difference_in_changes_between_members_as_percent_of_their_mean_size": 6.1}, "RPBE against r²SCAN+rVV10": {"on_each_member's_sign": {"agree": 2, "disagree": 0}, "on_each_pair's_order": {"agree": 1, "disagree": 0}, "mean_difference": 0.225, "mean_absolute_difference_as_percent_of_the_mean_size": 5.9, "mean_absolute_difference_in_changes_between_members_as_percent_of_their_mean_size": 16.7}}}]}